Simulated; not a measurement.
{"material": "an amorphous solid of 9.2% Na₂O, 10.9% K₂O, 12.3% BaO, 8.1% Al₂O₃, 2.4% SiO₂, 57.2% P₂O₅ by moles", "nominal_atomic_percent": {"Al": 3.03, "Ba": 2.31, "K": 4.09, "Na": 3.45, "O": 65.2, "P": 21.47, "Si": 0.44}, "how_its_cells_were_made": "The learned potential PET-MAD-S 1.6 cooled 6 melts of about 100 atoms (starting temperature 2600 to 3500 K) at 57 to 76 K/ps, with its pressure corrected to DFT's, to 45% of their starting temperature, and then to 300 K in a few ps. VASP, in r²SCAN+rVV10 without spin, then relaxed each glass's atoms and volume at 0 K. Springs kept the hot anions from pairing. So fast a quench leaves more disorder than a real glass has, and the composition may really crystallise or unmix.", "cell": "Number 4 of 6. One cell's values scatter about the glass's.", "atoms_in_the_cell": {"Al": 3, "Ba": 2, "K": 4, "Na": 4, "O": 65, "P": 21, "Si": 1}, "structure": {"method": "A learned potential's quench, last relaxed in r²SCAN+rVV10 by our DFT code.", "cubic_cell_side_angstrom": 11.26, "positions_angstrom": {"Al": [[7.89, 0.88, 0.53], [5.83, 3.07, 8.28], [4.08, 3.82, 4.05]], "Ba": [[11.11, 8.34, 8.53], [7.5, 9.35, 5.22]], "K": [[5.56, 5.92, 1.23], [2.99, 0.31, 5.94], [7.9, 5.78, 7.86], [10.02, 6.42, 1.25]], "Na": [[4.12, 9.06, 2.97], [10.83, 2.03, 1.47], [9.25, 1.6, 7.23], [1.68, 5.7, 4.96]], "O": [[7.26, 2.95, 4.67], [0.36, 7.75, 4.84], [9.52, 10.49, 3.71], [4.91, 8.19, 5.26], [7.8, 2.18, 1.95], [3.92, 9.35, 7.32], [2.04, 10.42, 0.5], [2.14, 9.46, 4.21], [10.92, 5.83, 7.92], [9.56, 3.84, 6.94], [11.21, 1.27, 8.24], [5.63, 4.65, 3.72], [0.87, 9.64, 6.44], [6.6, 2.27, 6.95], [4.19, 0.05, 2.45], [4.84, 2.51, 5.17], [1.34, 3.24, 9.03], [9.39, 7.21, 3.83], [7.03, 8.97, 9.14], [7.9, 4.58, 2.95], [6.59, 6.66, 9.98], [2.07, 0.8, 9.5], [9.53, 7.77, 6.31], [0.03, 9.98, 2.0], [10.6, 5.6, 5.44], [0.8, 4.0, 6.63], [2.1, 1.36, 2.86], [4.24, 11.04, 10.34], [2.85, 2.58, 7.1], [0.27, 1.82, 10.8], [1.53, 3.64, 2.01], [6.52, 0.57, 5.13], [9.27, 4.55, 9.93], [2.48, 7.72, 5.99], [9.51, 0.29, 1.34], [5.16, 4.56, 7.71], [8.21, 10.85, 10.36], [2.33, 3.34, 4.39], [3.32, 5.19, 2.83], [6.64, 8.64, 2.78], [4.31, 6.83, 7.33], [7.01, 3.61, 9.39], [4.78, 1.94, 9.15], [2.04, 5.74, 0.68], [9.77, 3.85, 1.61], [2.7, 4.99, 7.88], [3.16, 1.53, 0.64], [8.61, 2.18, 10.68], [0.02, 2.42, 3.72], [7.04, 10.76, 1.48], [1.2, 8.12, 1.02], [6.92, 8.46, 0.35], [3.66, 7.68, 0.86], [11.13, 9.69, 10.73], [7.55, 4.19, 0.51], [3.8, 5.06, 5.6], [6.17, 1.22, 11.11], [0.87, 5.91, 2.89], [8.38, 10.59, 7.78], [4.24, 2.65, 2.58], [6.23, 0.0, 8.87], [7.45, 5.43, 5.31], [8.94, 7.73, 10.19], [8.92, 9.13, 1.67], [2.07, 7.4, 10.04]], "P": [[1.43, 8.82, 5.33], [10.15, 7.13, 5.09], [10.65, 4.82, 6.87], [1.94, 3.59, 7.64], [7.61, 10.45, 9.05], [9.75, 10.39, 2.26], [3.58, 1.36, 2.18], [7.31, 9.3, 1.63], [6.24, 1.98, 5.46], [8.22, 3.62, 10.35], [5.38, 0.78, 9.94], [8.34, 3.58, 1.78], [7.03, 4.48, 4.27], [2.39, 7.27, 0.22], [1.41, 2.71, 3.37], [7.45, 7.83, 10.22], [0.74, 1.71, 9.41], [3.98, 8.18, 6.43], [1.95, 5.19, 2.18], [0.74, 9.57, 0.64], [4.04, 5.32, 7.05]], "Si": [[2.79, 0.33, 10.87]]}}, "density": {"method": "The volume that VASP's r²SCAN+rVV10 gave after the learned potential's quench.", "known_error": "It was 4% from the measured density (root mean square) in 45 oxide glasses and dense films.", "g_per_cm3": 2.7}, "thermal_conductivity": {"method": "Calculated by the harmonic theory of Allen and Feldman, in r²SCAN+rVV10 without spin, by our plane-wave PAW DFT code. That relaxed the cell's atoms again at its volume, to 0.003 eV/Å, and found its force constants by perturbation theory, at 500 eV and Γ. They were interpolated to 4×4×4 wavevectors, with the long-ranged forces of the Born charges. A mode's diffusivity sums its couplings to the others by the heat flux, and we gave that sum's delta function a Gaussian's standard deviation of 1.4 meV, which is four spacings of the lower half of the modes. The modes have Bose–Einstein statistics, and the structure is frozen at every temperature. Anharmonicity, the long free paths of sound waves, any electrons' heat and a film's interfaces are left out.", "known_error": "It usually reads low, and it failed its check on films. For about 55 bulk oxide glasses at room temperature, it gave a median 0.8 of the measured value, and 0.65 to 1.1 for eight in ten. About a quarter of those were measured as diffusivities, which we multiplied by our own heat capacities. For 19 oxide and nitride films the median was 0.8 too, but that range was 0.5 to 1.6, and it predicted the changes between one laboratory's films no better than assuming none. In–Zn and In–Ga–Zn oxides read 0.45 to 0.75, and no oxide of Hf or Zr could be checked. Other temperatures are nearly unchecked, and the cold values can be much lower still, as Si₃N₄'s was at 100 K.", "at_300_k_w_per_m_k": 0.423, "along_x_y_and_z_at_300_k_w_per_m_k": [0.409, 0.409, 0.451], "by_temperature_w_per_m_k": {"100 K": 0.259, "150 K": 0.321, "200 K": 0.365, "250 K": 0.397, "300 K": 0.423, "400 K": 0.46, "500 K": 0.485, "600 K": 0.502}}, "dielectric_response": {"method": "Perturbation theory in r²SCAN+rVV10 by our DFT code, on a shifted 2×2×2 mesh, with the ions' part from the harmonic modes at Γ. One soft mode can dominate that part in a cell.", "known_error": "These weren't themselves checked against measurements. In 356 oxide cells both constants were a median 2% above those of a method in VASP, whose static constant erred by about 25% against measured oxides. That one was 1.6 to 1.8 times too high for five of nine films with much La or Zr, and only 0.4 to 0.6 of the four highest measured constants, those of Nb₂O₅, SrTa₂O₆, LaLuO₃ and a bismuth borate.", "electronic_dielectric_constant": 2.3, "static_dielectric_constant": 6.34, "mean_born_charges_e": {"Al": 3.04, "Ba": 2.67, "K": 1.21, "Na": 1.11, "O": -1.49, "P": 3.31, "Si": 3.42}}, "run_times": ["r²SCAN+rVV10 relaxation, perturbation theory with a field and Allen–Feldman sums in our DFT code (100 atoms): 536 s on 16 vCPUs (AMD EPYC)."]}